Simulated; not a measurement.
{"formula": "Ag3SnF7", "space_group": "Cm", "property": "Pockels effect", "method": {"name": "r²SCAN perturbation theory for χ⁽²⁾, the Raman tensors, the Born charges and the vibrations at Γ, in a clamped cell at 0 K and at low optical frequency", "program": "The DFT code, with our own scripts for combining those by Veithen, Gonze and Ghosez's formula", "known_error": "In our tests on three crystals whose gaps in r²SCAN are under 1.5 eV, CdSe's r was 0.9 times the measured one, GaAs's 1.4 times, and CuCl's had the wrong sign."}, "notes": ["r is in Voigt's notation, with x along a, y along b and z normal to both. Symmetry gives the entries that aren't listed, and all change sign in the inverted crystal.", "Each largest value is over all polarisations of the light and directions of the field. The field's sense, which isn't given, is the one that makes r positive, and its parts' signs follow that.", "A field E changes the refractive index n by −n³rE/2.", "The electrons' and the ions' parts are given for the six largest entries only.", "Where a cation has a lone pair, as Pb, Bi and Sn can, r²SCAN can greatly overstate the polar distortion, as it did in PbTiO₃ and Sn₂P₂S₆.", "The values leave out spin–orbit coupling.", "The remaining notes are on the crystal's structure and ground state.", "r²SCAN puts Cu's and Ag's filled d levels too high, so such a compound's gap is typically 1 to 2 eV too narrow, and can close.", "With spin–orbit coupling a gap in r²SCAN is usually too narrow, so it needn't be nearer the real one than the gap without."], "structure": {"cell": {"a": 7.939, "b": 7.881, "c": 5.92, "beta": 121.99}, "sites": [["Ag", "2a", 0, 0, 0], ["Ag", "4b", 0.0093, 0.2472, 0.3947], ["Sn", "2a", 0.4781, 0, 0.8682], ["F", "2a", 0.2142, 0, 0.4928], ["F", "2a", 0.3209, 0, 0.038], ["F", "2a", 0.637, 0, 0.6998], ["F", "4b", 0.178, 0.3436, 0.1707], ["F", "4b", 0.4046, 0.2462, 0.734]], "relaxed_in": "r²SCAN", "starting_structure": "a calculated one from the Alexandria database"}, "values": {"largest_r_pm_per_V": 3.87, "largest_n3r_pm_per_V": 19.1, "largest_n3r_over_the_permittivity_along_the_field_pm_per_V": 2.74, "of_the_largest_r": {"light_polarised": "at θ = 59° from z and φ = 180° from x", "field": "at θ = 87° from z and φ = 0° from x", "electrons_part_pm_per_V": 2.91, "ions_part_pm_per_V": 0.97, "clamped_permittivity_along_the_field": 6.99, "vibrations_that_give_most": [{"frequency_cm-1": 77, "part_pm_per_V": 0.64, "kinetic_energy": "53% on Ag and 40% on F"}, {"frequency_cm-1": 193, "part_pm_per_V": -0.49, "kinetic_energy": "96% on F"}, {"frequency_cm-1": 538, "part_pm_per_V": -0.42, "kinetic_energy": "80% on F and 20% on Sn"}]}, "r_pm_per_V": {"r11": 2.72, "r51": -1.92, "r23": 1.46, "r42": -1.34, "r21": 0.97, "r62": -0.91, "r53": -0.84, "r31": 0.64, "r13": -0.62, "r33": -0.25}, "electrons_parts_pm_per_V": {"r11": 2.31, "r51": -1.58, "r23": -0.56, "r42": -0.56, "r21": 0.58, "r62": 0.58}, "ions_parts_pm_per_V": {"r11": 0.41, "r51": -0.34, "r23": 2.02, "r42": -0.78, "r21": 0.4, "r62": -1.5}, "refractive_indices_for_light_polarised": {"at θ = 74° from z and φ = 180° from x": 1.703, "at θ = 16° from z and φ = 0° from x": 1.706, "along b": 1.709}}, "ground_state": {"method": "r²SCAN", "program": "dft", "energy_above_hull_meV_per_atom": 30, "magnetic_order": "none"}, "notes_on_the_results": {"notes": ["The electrons' response keeps r²SCAN's own gap, which is about 1.4 eV on its k-mesh, though a mesh can miss the band edges. The cell is clamped, as above its acoustic resonances, so the part that a piezoelectric strain adds is left out.", "The product n³r is largest for about the same light and field as r.", "The ratio of n³r to the clamped permittivity along the field is largest for about the same light and field as r."]}, "run_times": {"this_property": ["r²SCAN DFPT Raman tensors and χ⁽²⁾ with their ground state (11 atoms, 4×4×4 k-mesh, 6×6×6 k-mesh for the density and further k-points of its own for the field's response): 3.3 min on 16 vCPUs (AMD EPYC).", "r²SCAN DFPT Γ-point phonons, permittivity and Born charges with their ground state (11 atoms, 144 k-points, further k-points of its own for the field's response): 77 s on 16 vCPUs (AMD EPYC).", "Together these used 74 vCPU-minutes."]}}